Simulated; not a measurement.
{"formula": "Co2SiO4", "space_group": "Pnma", "property": "relaxed structure and ground state", "method": {"name": "HSEsol", "program": "dft", "in_general": "The crystal is relaxed with density functional theory in a plane-wave PAW code, using HSEsol, a hybrid of PBEsol with a quarter of exact exchange at short range, with spin. DFT starts from a learned potential's guess (PET-MAD or PET-OMat) where that lies near the starting structure, and from the starting structure too where the guess goes far. A few collinear magnetic orders are tried wherever a moment survives, and the relaxation keeps the starting symmetry unless such an order lowers it. All this is at 0 K, for perfectly ordered crystals, without zero-point energy, spin–orbit coupling, a Hubbard U or long-range dispersion forces. Here r²SCAN relaxes each crystal first and searches its magnetic orders. HSEsol then relaxes it again on a coarser k-mesh, and its energy is corrected to the usual mesh by the change that r²SCAN shows between the two. In HSE06, where we tested it, that leaves an error of about 2 meV per atom in an insulator, and up to 20 in a metal. Where both functionals give a crystal no moments and a gap of over 0.15 eV, and r²SCAN shows that the coarser mesh displaces its structure, that is corrected in the same way.", "caveats": ["The hcp Co that was compared keeps the crystal's symmetry. In our tests in HSE06, a state of its d orbitals with lower symmetry lay up to 0.11 eV per atom below that, though still above fcc Co.", "HSEsol keeps HSE06's screening length, which HSE06's authors chose partly by its agreement with 13 solids' measured band gaps, and this crystal may have been among them."]}, "notes": ["The hcp Co that was compared keeps the crystal's symmetry. In our tests in HSE06, a state of its d orbitals with lower symmetry lay up to 0.11 eV per atom below that, though still above fcc Co."], "values": {"volume_Å3_per_atom": 10.23, "density_g_per_cm3": 4.87, "formation_energy_eV_per_atom": -2.142, "band_gap_eV": 3.76, "least_direct_gap_eV": 3.89, "magnetic_order": "ferrimagnetic", "net_spin_moment_μB_per_formula_unit": 1.5, "largest_atomic_spin_moment_μB": 2.61}, "structure": {"cell": {"a": 10.164, "b": 5.939, "c": 4.745}, "sites": [["Co", "4a", 0, 0, 0], ["Co", "4c", 0.2253, 0.25, 0.4926], ["Si", "4c", 0.4058, 0.25, 0.9272], ["O", "4c", 0.0536, 0.25, 0.7153], ["O", "4c", 0.4079, 0.25, 0.2682], ["O", "8d", 0.1634, 0.5319, 0.2792]], "relaxed_in": "HSEsol", "starting_structure": "a measured one from the Crystallography Open Database", "before_relaxation": {"space_group": "Pnma", "cell": {"a": 10.3, "b": 6.003, "c": 4.782}, "sites": [["Co", "4a", 0, 0, 0], ["Co", "4c", 0.2235, 0.25, 0.4914], ["Si", "4c", 0.4051, 0.25, 0.9282], ["O", "4c", 0.0513, 0.25, 0.7156], ["O", "4c", 0.408, 0.25, 0.2671], ["O", "8d", 0.1642, 0.5336, 0.2817]]}}, "measured": ["Measured at 300 K: a = 10.300 Å, b = 6.003 Å and c = 4.782 Å (Sazonov et al., Acta Crystallographica B, 2008; COD 2104226). The relaxed volume is 3.1% smaller. In the measured cell, the relaxed fractional coordinates put every atom within 0.03 Å of its measured place."], "notes_on_the_results": {"notes": ["Relaxed Co₂SiO₄: space group Pnma, 28 atoms in the primitive cell, 10.23 Å³ per atom, 4.87 g/cm³", "Neighbours: Co1 has 6 O (2 at 2.07, 2 at 2.08 and 2 at 2.13 Å) [CoO₆ octahedron, angles 75 to 105°]. Co2 has 6 O at 2.04 to 2.19 Å [CoO₆ octahedron, angles 72 to 109°]. Si has 4 O (1 at 1.62, 2 at 1.63 and 1 at 1.65 Å) [SiO₄ tetrahedron, angles 102 to 116°]. O1 has 1 Si at 1.65 Å and 3 Co (1 at 2.04 and 2 at 2.08 Å). O2 has 1 Si at 1.62 Å and 3 Co (2 at 2.07 and 1 at 2.14 Å). O3 has 1 Si at 1.63 Å and 3 Co (1 at 2.05, 1 at 2.13 and 1 at 2.19 Å). The shortest Co–Si distance is 2.69 Å, Co–Co 2.97 Å and Si–Si 3.60 Å.", "Formation energy: −2.142 eV per atom, from ferromagnetic fcc Co (space group Fm-3m; HSEsol puts this form 172 meV per atom lower than hcp Co), Si (space group Fd-3m) and O₂ molecules.", "Magnetism: ferrimagnetic, with a net moment of 1.50 μB per formula unit (μ₀M = 0.244 T). Spins are opposed in half of the Co1–Co1 pairs at 2.97 Å and in 1/4 of the Co1–Co2 pairs at 3.16 Å. The moments within atomic spheres, whose radii are about 0.4 of each atom's shortest bond and so grow with it, are Co1 2.61 and −2.60; Co2 ±2.61; O1 0.04; O2 0.10 and −0.03; O3 0.04 and −0.03 μB. r²SCAN searched the magnetic orders from 39 collinear starts, and its best with opposed spins was then relaxed in HSEsol, as were parallel spins. In HSEsol it lies 7.6 meV per Co below them. In r²SCAN itself, the best order with opposed spins lies 10.0 meV per Co below parallel spins.", "This order strains the crystal by up to 0.3% and shifts atoms by up to 0.01 Å, which is averaged out in the structure above. Before that averaging, Co2 has 6 O at 2.04 to 2.20 Å.", "r²SCAN had relaxed the crystal to 10.44 Å³ per atom.", "Band gap (HSEsol): 3.76 eV, from the top of the valence bands at Γ in the majority spin to the bottom of the conduction bands at Γ in the other. The least direct gap within one spin is 3.89 eV, at Γ. On this structure r²SCAN's gap is 1.16 eV, and its least direct gap within one spin is 1.26 eV."]}, "run_times": {"this_calculation": ["The learned potential PET-OMat, first guess at the structure, which DFT may not use (28 atoms): 12 s on 4 vCPUs (Intel Xeon).", "r²SCAN single point, 22 runs (28 atoms): from 15 s (16 k-points, spin-polarised) to 62 s (24 k-points, spin-polarised, light settings) on 4 vCPUs, summing to 13 min.", "r²SCAN single point, 28 runs (spin-polarised): from 7 s (28 atoms, 24 k-points, light settings) to 92 s (56 atoms, 72 k-points) on 16 vCPUs, summing to 11 min.", "r²SCAN relaxation, 11 runs (spin-polarised): from 19 s (28 atoms, 64 k-points, 2 steps) to 2.4 min (28 atoms, 144 k-points, 2 steps) on 16 vCPUs, summing to 8.4 min.", "r²SCAN single point, 3 runs (28 atoms, 24 k-points, spin-polarised, light settings): 1.9 to 5.9 min each on 4 vCPUs (Intel Xeon), summing to 10 min.", "HSEsol single point, 4 runs (28 atoms, 16 k-points, spin-polarised): 7.6 to 18 min each on 16 vCPUs, summing to 44 min.", "PBEsol+U single point, 4 runs (28 atoms, spin-polarised): from 13 s (8 k-points) to 27 s (12 k-points) on 4 vCPUs, summing to 81 s.", "PBEsol+U search for the lowest filling of the orbitals, 2 runs (28 atoms, spin-polarised, light settings): 3.7 min (12 k-points) and 6.8 min (8 k-points) on 4 vCPUs (AMD EPYC).", "HSEsol relaxation, 2 runs (28 atoms, 16 k-points, spin-polarised, 5 steps): 33 to 56 min each on 16 vCPUs.", "r²SCAN single point with band energies, 2 runs (28 atoms, 128 k-points, spin-polarised): 46 s (bands at 31 k-points) and 65 s (bands at 139 k-points) on 16 vCPUs (AMD EPYC).", "HSEsol single point with band energies (28 atoms, 24 k-points, bands at 3 k-points, spin-polarised): 9.6 min on 16 vCPUs (AMD EPYC).", "Together these used 46 vCPU-hours."]}}